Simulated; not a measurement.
{"step": "Al(CH3)3Cl* + Rh(PF3)2* → Rh(CH3)(PF3)2* + Al(CH3)2Cl*", "face": "RhAl(110)", "about": "Part of a network of reactions for the thermal atomic layer deposition of RhAl on itself. The slab was cut from the crystal at rev-vdW-DF2's lattice (a = 2.990 Å), and is 6.4 Å thick, with its lowest 50% of atoms held and Al and Rh outermost. In rev-vdW-DF2 it had the lowest surface energy of 8 endings of 5 low-index faces that aren't polar, each in its smallest cell, at chemical potentials midway between those of the film's equilibria with its two neighbouring solids. In rev-vdW-DF2's tests of this slab with Cl, CO and an adatom, a finer k-mesh than the energies' moved an energy of adsorption by up to 0.04 eV (2.3%), a wider cell (where the site was the same) by 0.009 eV (0.5%), and more held layers by 0.06 eV (3.7%), where the percentages are of those energies' mean size.", "method": "Plane-wave PAW DFT in our DFT code. rev-vdW-DF2 made the structures and vibrations, from starts that learned potentials proposed, and r²SCAN+rVV10, optB88-vdW and RPBE are single points on those structures. optB88-vdW is close kin to rev-vdW-DF2, so their agreement shows little, and RPBE has no dispersion, so it binds large fragments too weakly. A star marks what is adsorbed. Each fragment is alone in its cell on a clean face, where a film that grows is crowded and rough. Energies are electronic, with no zero-point energy unless they say so. The slab is Al56Rh56, with its lowest 56 atoms held, in a cell of 1.77 nm² by 25 Å, with a dipole correction. Its k-mesh is 2×2 shifted for structures and 2×2 shifted for energies, which are extrapolated from a Gaussian smearing of 0.2 eV. Each energy had a search for lower electronic states. rev-vdW-DF2's also tested for a magnet, and the other methods have spin only where it found one. Wavenumbers are with the slab held still, so by the reduced mass the stretch of a bond to one of its atoms is too low, by up to about half where that atom is much the lighter. Reactants and products are each at their lowest found, and apart, from runs that aren't among those timed here. For a metal complex that any cycle doses, a whole silane, H2, O2, O3 and N2O, that is only among the forms in which it lands from the gas. Atoms count as bonded within 1.22 times the sum of their covalent radii plus 0.1 Å, and hollows of different stacking aren't told apart.", "search": "The learned potential PET-MAD began 36 scans and 80 guesses with the bonds half made, and refined the lowest. Another learned potential climbed from 32 copies of the lowest tops. DFT tried 1 of the lowest paths, and a lower one may exist. Moves between sites and conformers are taken to be faster than the step. One calculator jumped between all these structures, which is the likely cause of any warning on its trajectory's energy.", "known_errors": ["Against 15 barriers of small molecules on Ru, Rh, Ir and NiAl, derived from measurements (three are those of functionals that match molecular beams, one of them RPBE), the mean absolute error was 0.41 eV (46% of the mean size) in rev-vdW-DF2, 0.50 (55%) in r²SCAN+rVV10, 0.35 (39%) in optB88-vdW and 0.16 (18%) in RPBE. On average rev-vdW-DF2 put the 7 from the gas 0.56 eV (77%) too low, the 5 splittings on the surface 0.29 eV (31%) too low and the 3 recombinations 0.28 eV (22%) too high. In rev-vdW-DF2, 29 differences between them of over 0.2 eV (0.87 on average) were 58% off, and 86% had the right sign. So rev-vdW-DF2 missed our pass mark (0.2 eV and 25%, with differences under 50% off and 85% right in sign). RPBE met it. Trends between faces are barely tested. No measured case had a halogen, a precursor or a large ligand, or was on Mo or a silicide.", "In all 26 whole reactions that were checked against tabulated enthalpies (of metal halides, carbonyls and RuO₄), all four methods put the way from the gaseous precursor to the film too far uphill, by a mean 1.6 to 1.9 eV a molecule (47% to 57% of the mean size). Their spread doesn't show this error, and how it's shared among the steps is unknown.", "A random 162 steps were searched again on PET-MAD alone, about three times as hard and from another seed. In rev-vdW-DF2 its top was over 0.1 eV lower (about 14% of a typical barrier) in 24, and that much higher in 11. Only 10 of the lower ones were converged saddles that lead to the products, and those were at most 0.5 eV lower.", "As a test of the program alone, VASP made r²SCAN+rVV10 single points on the same structures for 1099 steps of smaller fragments without spin. Its barriers differed from our DFT code's by a mean 0.004 eV (0.6% of their mean size), and by at most 0.03."], "outcome": "On the lowest proposed path DFT couldn't converge this step's saddle, so the barrier is only an estimate, which may be too high or too low. The top is no stationary point: DFT relaxed it with its reacting coordinates held where PET-MAD's path was highest, and with springs on any other bond within the adsorbate that was about to part. Its distances from the slab were held too, as a first relaxation slid away from that point or was otherwise unsound. ", "reaction_energy_eV": {"rev-vdW-DF2": -0.13, "r²SCAN+rVV10": -0.09, "optB88-vdW": -0.11, "RPBE": -0.16, "range": "0.07 eV, 57% of their mean size (0.04 eV without RPBE)", "signs": "agree"}, "in_rev-vdW-DF2": {"apart": {"Al(CH3)3Cl*": "Al to 2 Al and 1 Rh; C to 1 Al and 1 Rh; H to 1 Al; Cl to 1 Al and 2 Rh", "Rh(PF3)2*": "Rh to 2 Al and 2 Rh", "Al(CH3)2Cl*": "Al to 2 Al and 2 Rh; C to 1 Rh; Cl to 1 Al", "Rh(CH3)(PF3)2*": "Rh to 2 Al and 2 Rh"}, "at_the_top": {"bonds_to_the_slab_Å": {"Al1–Rh(s)": [2.61], "Al1–Al(s)": [2.89, 3.17], "C2–Al(s)": [2.25], "C2–Rh(s)": [2.27], "H3–Al(s)": [1.98], "Cl14–Al(s)": [2.52], "Cl14–Rh(s)": [2.58], "Rh15–Al(s)": [2.41], "Rh15–Rh(s)": [2.63, 2.97]}, "own_bonds_Å": {"Al1–C6": 1.97, "Al1–C10": 1.98, "Al1–Cl14": 2.49, "Rh15–P17": 2.17, "F16–P17": 1.59, "P17–F18": 1.59, "P17–F19": 1.59, "Rh15–P21": 2.16, "F20–P21": 1.6, "P21–F22": 1.58, "P21–F23": 1.58}, "bader_charge_e": -1.12, "bader_charges_e": {"Al1": 2.15, "C2": -0.5, "C6": -0.7, "C10": -0.71, "Cl14": -0.72, "Rh15": -0.55, "F16": -0.81, "P17": 2.37, "F18": -0.82, "F19": -0.79, "F20": -0.82, "P21": 2.38, "F22": -0.8, "F23": -0.79}, "work_function_eV": {"clean": 5.02, "with_it": 5.15}, "d_band_centre_of_the_bonded_atoms_when_clean_eV": -1.62, "largest_move_of_a_slab_atom_Å": 0.28, "wavenumbers_cm-1": "36i 26i 14i 23 27 34 39 48 64 65 72 81 92 114 121 128 134 142 146 161 168 181 186 208 215 222 257 266 283 307 330 334 347 372 374 482 496 548 583 612 625 664 666 690 740 753 767 772 798 817 835 1179 1184 1240 1329 1379 1391 1391 1396 1447 2734 2884 2905 2906 2962 2975 2977 2980 2990"}}, "notes": ["Whatever has over nine atoms other than H is in a wider cell than the rest. Each energy is taken against its own cell's clean slab.", "Past the top further bonds part, to give Rh(CH3)(PF3)2* + Al(CH3)2* + Cl*, so the path doesn't end at the equation's products, and any backward rate follows only from detailed balance."], "doubts": ["Some of these results are doubtful; see the notes after them."], "notes_on_the_results": {"doubts": ["Al(CH3)3Cl* has a pose 0.47 eV lower in rev-vdW-DF2 that counts as broken, though its Al–C distance is only 2.76 Å, so its energy depends on where a bond is taken to end."]}, "run_times": ["a search for a fragment's poses with the learned potential PET-MAD (126 atoms): 999 s on 16 vCPUs (AMD EPYC).", "a search for a step's saddles with the learned potential PET-MAD (135 atoms): 1,973 s on 16 vCPUs (AMD EPYC).", "rev-vdW-DF2 search for a saddle and its ends in our DFT code, with the learned potential PET-MAD choosing the steps (135 atoms): 4,703 s on 16 vCPUs (AMD EPYC).", "rev-vdW-DF2 relaxation of a slab in our DFT code (112 atoms): 67 s on 16 vCPUs (AMD EPYC).", "rev-vdW-DF2 single point on a slab in our DFT code, with a search for lower electronic states, 3 runs (112 to 135 atoms): 44 to 496 s each on 16 vCPUs (AMD EPYC).", "r²SCAN+rVV10 single point on a slab in our DFT code, with a search for lower electronic states, 2 runs (112 to 135 atoms): 207 to 295 s each on 16 vCPUs (AMD EPYC).", "optB88-vdW single point on a slab in our DFT code, with a search for lower electronic states, 2 runs (112 to 135 atoms): 58 to 68 s each on 16 vCPUs (AMD EPYC).", "RPBE single point on a slab in our DFT code, with a search for lower electronic states, 2 runs (112 to 135 atoms): 45 to 47 s each on 16 vCPUs (AMD EPYC).", "searches for saddles and their ends with a learned potential, and not DFT (135 atoms): 19 s on one shared H100.", "rev-vdW-DF2 relaxation of a held top in our DFT code, with the learned potential PET-MAD choosing the steps (135 atoms): 87 s on 16 vCPUs (AMD EPYC).", "rev-vdW-DF2 force constants of an adsorbate by finite differences in our DFT code, 4 runs (135 atoms): 1,076 to 1,925 s each on 16 vCPUs (AMD EPYC, Intel Xeon)."]}